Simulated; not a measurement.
{"formula": "TiPd2Au", "space_group": "Pmmn", "property": "Bader charges", "method": {"name": "r²SCAN, with Bader's analysis of the density", "program": "our DFT code", "known_error": "In our tests on over 100 crystals, our DFT code's and VASP's mean charges of an element differed by 0.01 e in the median, and by about 0.3 e at most, in perchlorates, where our DFT code's match a calculation with all the electrons."}, "notes": ["A Bader charge is not an oxidation state: in a salt it's usually smaller, and in an alloy it also counts how the atoms share the space.", "Our own script averages the atoms' charges, and gives any maximum of the density on a bond between two like atoms of a non-metal or metalloid to those atoms.", "Electrons between the atoms, as in an electride, count as an atom's unless the density has a maximum there.", "The values leave out spin–orbit coupling."], "structure": {"origin_choice": 2, "cell": {"a": 4.594, "b": 5.565, "c": 4.838}, "sites": [["Ti", "2a", 0.25, 0.25, 0.1654], ["Pd", "4e", 0.25, 0.0003, 0.6682], ["Au", "2b", 0.25, 0.75, 0.1644]], "relaxed_in": "r²SCAN", "starting_structure": "a calculated one from the Alexandria database"}, "values": {"mean_charges_e": {"Ti": 1.59, "Pd": -0.45, "Au": -0.68}, "mean_basin_volumes_Å3": {"Ti": 9.7, "Pd": 16.6, "Au": 18.8}}, "ground_state": {"method": "r²SCAN", "program": "our DFT code", "energy_above_hull_meV_per_atom": 5, "magnetic_order": "none"}, "run_times": {"this_property": ["Our DFT code, r²SCAN single point with Bader charges (8 atoms, 756 k-points): 38 s on 4 vCPUs (AMD EPYC)."]}}